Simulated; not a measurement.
{"material": "amorphous SiO₂/largely crystalline HfO₂ with an oxide layer of 75% Sm and 25% P", "family": "dipole layers between amorphous silica and largely crystalline hafnia", "design": {"dopant": "Sm", "codopant": "P", "share": 25}, "added_cations_1e14_per_cm2": {"P": 1.81, "Sm": 5.44}, "method": "Learned potentials made this structure. NEP89 quenched the two films, and PET-MAD relaxed them, and then, with every mass set to 25 u, melted the middle of the stack at 5000 K, held it at 3200 K for 4.5 ps, cooled it to 1400 K in 9 ps and then to 100 K, and relaxed it. r²SCAN in our DFT code at 500 eV (PAW, Γ point, dipole correction) then relaxed it for up to 12 steps, towards 0.12 eV/Å. Atoms tagged 0 stayed where the potentials put them, and those tagged 2 moved as one body. The undoped stacks' and crystalline oxides' values were calculated beforehand in our DFT code, with the same PAW files. A threshold shift is the vacuum step of a blank, which is the same stack with a layer of HfO₂, less this stack's. The learned potential is poor for open 4f shells, so it melted Y in place of Sm, and only the DFT relaxation tells the two apart. There Sm is trivalent, with its 4f electrons held in the core, so their levels are left out of the gap. In trials with P alone, no chain of bonds joined the silica to the hafnia in 3 of 16 cells. The shift of such a cell is that of two separate faces with the oxide between them, and not of a bonded gate stack.", "check_against_measurements": "This method missed its check: for six elements, differences between mean shifts were 0.32 V off, where 0.25 was allowed and predicting no change gives 0.44. That supports a large change's direction, and not its size. The other quantities are unchecked. No measured shift was compared for P. No measured shift was compared for Sm.", "limits": "There is no silicon channel, gate metal or fixed charge, and the layer was put at the interface by hand. The potentials have no explicit long-range electrostatics. PET-MAD's energies favour large dipoles more than r²SCAN's do, so it probably exaggerates differences between layers. The slab's free faces can set its gap. The melt's height is fixed by an assumed volume for each oxide, which the added thickness mostly repeats.", "note": "This is one small glass. Its step scatters from glass to glass by 0.6 to 1.2 V, depending on the layer, so only the mean of many is a prediction. A state's shares are as our DFT code divides it among the atoms, and another division would give other shares.", "caution": "Some of these results are doubtful; see the notes after them.", "zero_of_the_shifts": "The blank only adds HfO₂ to HfO₂, which should shift nothing, yet its vacuum step lies 0.26 ± 0.05 V from that of the stack with no layer, for an unknown cause. So the zero of these shifts is unsure by about that much, and those from the blank were mostly more negative than the measured ones.", "threshold_shift_of_all_cells_V": {"mean": -0.531, "standard_error": 0.08, "cells": 126, "mean_from_the_stack_with_no_layer": -0.278}, "r2SCAN": {"vacuum_step_hafnia_less_silica_eV": -0.606, "slab_gap_eV": 3.978, "highest_filled_state_shares": {"Si": 0.0, "O": 0.93, "Hf": 0.04, "Sm": 0.02, "P": 0.0}, "lowest_empty_state_shares": {"Si": 0.12, "O": 0.66, "Hf": 0.05, "Sm": 0.15, "P": 0.02}, "threshold_shift_V": -1.26, "largest_force_left_eV_per_angstrom": 0.078, "dopants": {"P": {"effective_coordination_number": 3.94, "oxygen_bond_angstrom": 1.541, "share_of_its_oxygens_on_Si": 0.38, "share_of_its_oxygens_on_Hf": 0.38}, "Sm": {"effective_coordination_number": 4.65, "oxygen_bond_angstrom": 2.284, "share_of_its_oxygens_on_Si": 0.38, "share_of_its_oxygens_on_Hf": 0.54}}, "Si_O_Si_bridges": 42, "oxygens_on_one_Si": 12, "O_O_bonds": 0}, "structure_from_the_learned_potentials": {"cell_angstrom": [10.5, 10.5, 30.0], "elements": "Si O O O O Si O Si O O O O O O O O Si O O O O Si Si O Si Si Si Si O O O O O O O O O Si O O O Si Si O O O Si O Si Si Si Si O O Si O O O O O O O Si Si O O Si Si O Si O O O O O O O Hf O O O O O O Hf Hf Hf Hf Hf Hf Hf O O Hf Hf Hf Hf Hf Hf Hf Hf Hf Hf O O O O O Hf O O O Hf O O Hf O O O O O O O O O O O O O Hf O O Hf O O O O O Hf O O O O O Sm O O Sm P O O O O Sm O O O O O Sm Sm O Sm O O P", "tags": "0000011001100101111111111000100010000001101111100111010010010100111111102211121211121211122221211111122122122111212211122212221222112222111221121111111111111111111111", "positions_angstrom": [[9.438, 1.567, 7.499], [3.667, 6.087, 7.658], [10.252, 8.343, 5.878], [7.912, 2.169, 7.652], [0.241, 3.894, 8.78], [0.222, 9.538, 11.749], [6.001, 0.813, 13.518], [0.986, 3.529, 7.406], [6.335, 0.138, 7.413], [5.878, 4.442, 11.168], [4.71, 8.962, 13.501], [3.45, 8.221, 9.182], [4.907, 9.695, 5.521], [2.009, 2.25, 10.309], [9.073, 8.654, 8.378], [3.344, 3.27, 15.259], [2.018, 4.978, 11.822], [8.621, 1.312, 13.496], [0.656, 4.99, 10.969], [1.662, 6.078, 12.966], [0.021, 0.552, 11.251], [4.921, 5.749, 11.003], [5.648, 7.613, 13.459], [0.187, 8.395, 10.551], [9.962, 4.828, 9.863], [6.342, 1.71, 7.768], [2.511, 9.424, 8.591], [1.383, 8.343, 6.082], [1.545, 9.803, 12.793], [2.467, 2.821, 7.529], [5.47, 8.047, 7.462], [5.261, 2.635, 6.952], [7.431, 10.216, 11.701], [9.355, 0.16, 6.718], [1.267, 4.969, 6.732], [10.402, 2.577, 6.643], [9.43, 6.233, 9.118], [3.481, 10.419, 5.933], [10.253, 1.352, 8.893], [1.832, 10.298, 9.711], [5.346, 6.474, 9.636], [2.72, 5.62, 6.412], [4.726, 0.014, 12.958], [8.636, 4.276, 10.674], [5.723, 1.904, 9.242], [5.053, 6.71, 12.268], [2.231, 3.149, 14.155], [7.583, 8.795, 6.133], [6.082, 9.27, 6.598], [7.406, 3.975, 11.749], [1.376, 5.837, 14.569], [9.396, 7.773, 9.673], [2.229, 6.995, 5.648], [7.078, 2.376, 11.684], [9.071, 9.065, 6.789], [2.196, 9.582, 5.363], [2.571, 3.595, 12.617], [1.453, 8.596, 7.688], [3.56, 4.339, 5.745], [8.171, 7.883, 10.744], [3.37, 10.364, 7.574], [9.545, 9.034, 12.736], [4.518, 7.212, 8.47], [3.714, 2.834, 6.432], [5.626, 6.919, 14.887], [7.257, 0.029, 18.316], [8.068, 8.786, 12.081], [7.346, 1.078, 12.613], [1.33, 1.654, 14.036], [0.925, 1.136, 9.997], [4.368, 0.374, 11.471], [3.457, 1.497, 5.502], [0.205, 9.738, 22.61], [3.71, 1.964, 22.819], [5.671, 9.5, 16.542], [5.8, 5.539, 19.984], [8.906, 0.479, 20.342], [7.208, 0.492, 24.199], [8.909, 8.5, 21.008], [7.204, 9.738, 22.612], [5.368, 8.447, 21.016], [8.696, 5.631, 20.427], [1.939, 3.722, 20.825], [5.456, 6.899, 24.63], [7.209, 4.208, 20.549], [3.708, 0.49, 24.198], [5.213, 7.308, 19.312], [8.955, 7.277, 19.347], [1.942, 7.54, 19.122], [1.956, 8.329, 23.095], [8.957, 3.082, 23.115], [8.955, 4.456, 24.584], [1.958, 1.642, 24.634], [10.272, 5.206, 17.171], [5.457, 8.329, 23.095], [0.346, 10.146, 20.455], [3.817, 10.111, 20.565], [7.212, 9.84, 20.444], [3.607, 4.915, 16.643], [3.812, 4.385, 20.398], [5.722, 2.868, 17.634], [7.206, 5.748, 24.209], [3.706, 5.749, 24.209], [0.396, 6.121, 19.244], [8.956, 6.898, 24.63], [5.455, 9.703, 24.562], [7.087, 8.093, 19.134], [1.954, 4.456, 24.584], [5.458, 3.081, 23.116], [2.854, 6.218, 15.169], [7.632, 4.55, 13.242], [2.124, 0.603, 20.695], [0.206, 5.748, 24.208], [3.325, 6.264, 19.904], [3.705, 4.489, 22.63], [0.208, 0.492, 24.198], [0.462, 0.618, 18.667], [8.749, 6.496, 17.449], [8.942, 4.093, 16.071], [0.206, 4.49, 22.628], [5.456, 4.457, 24.583], [7.207, 4.491, 22.629], [1.837, 8.542, 20.877], [0.207, 1.967, 22.819], [8.96, 9.701, 24.563], [1.955, 6.898, 24.628], [4.506, 6.607, 17.435], [3.707, 7.212, 22.813], [0.206, 7.212, 22.811], [8.957, 8.328, 23.095], [7.242, 3.16, 18.794], [9.005, 3.181, 20.994], [1.959, 3.081, 23.115], [8.958, 1.641, 24.637], [7.206, 7.212, 22.812], [7.209, 1.966, 22.82], [10.153, 3.679, 18.582], [5.578, 0.477, 20.563], [0.041, 4.417, 20.41], [5.46, 1.641, 24.637], [1.958, 9.704, 24.563], [5.411, 3.27, 21.028], [4.08, 3.785, 18.407], [3.702, 9.737, 22.61], [9.069, 1.728, 18.477], [3.455, 0.618, 13.853], [0.981, 4.129, 14.565], [9.616, 2.404, 14.917], [1.987, 0.198, 13.979], [0.006, 8.629, 18.947], [3.771, 8.802, 18.975], [1.8, 9.956, 15.26], [1.785, 4.989, 17.259], [7.337, 5.413, 15.325], [4.909, 0.963, 17.94], [0.125, 6.393, 15.366], [9.67, 0.974, 16.408], [7.198, 7.99, 13.172], [6.683, 1.434, 16.408], [0.38, 9.763, 17.047], [4.218, 2.302, 10.57], [5.738, 4.291, 16.257], [3.87, 8.187, 16.137], [3.361, 5.226, 10.902], [1.965, 8.178, 17.224], [6.128, 0.247, 17.267]]}, "structure_after_r2SCAN": {"cell_angstrom": [10.5, 10.5, 30.0], "elements": "Si O O O O Si O Si O O O O O O O O Si O O O O Si Si O Si Si Si Si O O O O O O O O O Si O O O Si Si O O O Si O Si Si Si Si O O Si O O O O O O O Si Si O O Si Si O Si O O O O O O O Hf O O O O O O Hf Hf Hf Hf Hf Hf Hf O O Hf Hf Hf Hf Hf Hf Hf Hf Hf Hf O O O O O Hf O O O Hf O O Hf O O O O O O O O O O O O O Hf O O Hf O O O O O Hf O O O O O Sm O O Sm P O O O O Sm O O O O O Sm Sm O Sm O O P", "tags": "0000011001100101111111111000100010000001101111100111010010010100111111102211121211121211122221211111122122122111212211122212221222112222111221121111111111111111111111", "positions_angstrom": [[9.438, 1.567, 7.499], [3.667, 6.087, 7.658], [10.252, 8.343, 5.878], [7.912, 2.169, 7.652], [0.241, 3.894, 8.78], [0.165, 9.508, 11.762], [5.916, 0.797, 13.501], [0.986, 3.529, 7.406], [6.335, 0.138, 7.413], [5.874, 4.44, 11.174], [4.665, 8.903, 13.484], [3.45, 8.221, 9.182], [4.907, 9.695, 5.521], [1.943, 2.261, 10.33], [9.073, 8.654, 8.378], [3.258, 3.11, 15.259], [1.972, 4.942, 11.851], [8.562, 1.125, 13.36], [0.634, 4.98, 10.966], [1.568, 6.006, 13.011], [-0.009, 0.518, 11.247], [4.899, 5.729, 11.009], [5.592, 7.564, 13.478], [0.158, 8.373, 10.558], [9.942, 4.816, 9.86], [6.342, 1.71, 7.768], [2.511, 9.424, 8.591], [1.383, 8.343, 6.082], [1.489, 9.723, 12.804], [2.467, 2.821, 7.529], [5.47, 8.047, 7.462], [5.261, 2.635, 6.952], [7.268, 10.126, 11.644], [9.355, 0.16, 6.718], [1.267, 4.969, 6.732], [10.402, 2.577, 6.643], [9.43, 6.233, 9.118], [3.481, 10.419, 5.933], [10.253, 1.352, 8.893], [1.821, 10.297, 9.698], [5.318, 6.44, 9.629], [2.72, 5.62, 6.412], [4.643, -0.046, 12.994], [8.617, 4.227, 10.649], [5.735, 1.883, 9.238], [5.02, 6.703, 12.247], [2.152, 3.039, 14.148], [7.583, 8.795, 6.133], [6.082, 9.27, 6.598], [7.392, 3.923, 11.739], [1.249, 5.711, 14.605], [9.374, 7.764, 9.677], [2.229, 6.995, 5.648], [6.99, 2.332, 11.654], [9.071, 9.065, 6.789], [2.196, 9.582, 5.363], [2.505, 3.543, 12.631], [1.453, 8.596, 7.688], [3.56, 4.339, 5.745], [8.135, 7.841, 10.729], [3.37, 10.364, 7.574], [9.455, 9.018, 12.714], [4.518, 7.212, 8.47], [3.714, 2.834, 6.432], [5.497, 6.827, 14.873], [7.032, -0.306, 18.326], [7.98, 8.738, 12.066], [7.236, 1.0, 12.546], [1.288, 1.538, 14.026], [0.901, 1.117, 10.011], [4.239, 0.341, 11.524], [3.457, 1.497, 5.502], [-0.097, 9.349, 22.622], [3.408, 1.575, 22.83], [5.676, 9.306, 16.349], [5.5, 5.207, 20.084], [8.629, 0.117, 20.368], [6.906, 0.103, 24.211], [8.6, 8.13, 21.024], [6.902, 9.348, 22.624], [5.067, 8.104, 21.037], [8.403, 5.266, 20.414], [1.659, 3.376, 20.823], [5.154, 6.51, 24.642], [6.907, 3.851, 20.576], [3.406, 0.101, 24.21], [4.942, 6.958, 19.373], [8.669, 6.936, 19.39], [1.673, 7.209, 19.126], [1.654, 7.94, 23.107], [8.655, 2.693, 23.126], [8.653, 4.067, 24.596], [1.656, 1.253, 24.646], [10.141, 4.962, 17.252], [5.155, 7.94, 23.106], [0.054, 9.778, 20.45], [3.505, 9.739, 20.59], [6.923, 9.508, 20.452], [3.48, 4.736, 16.657], [3.534, 4.022, 20.391], [5.52, 2.629, 17.538], [6.904, 5.359, 24.221], [3.404, 5.36, 24.22], [0.127, 5.78, 19.288], [8.654, 6.508, 24.642], [5.153, 9.314, 24.574], [6.807, 7.746, 19.14], [1.652, 4.067, 24.595], [5.156, 2.691, 23.127], [2.726, 6.059, 15.214], [7.661, 4.441, 13.232], [1.819, 0.248, 20.681], [-0.096, 5.359, 24.22], [3.044, 5.908, 19.874], [3.403, 4.099, 22.641], [-0.094, 0.103, 24.21], [0.165, 0.158, 18.626], [8.585, 6.295, 17.406], [8.829, 3.889, 16.142], [-0.096, 4.101, 22.64], [5.154, 4.068, 24.595], [6.905, 4.101, 22.64], [1.588, 8.185, 20.89], [-0.095, 1.578, 22.831], [8.658, 9.312, 24.575], [1.653, 6.509, 24.64], [4.387, 6.381, 17.438], [3.405, 6.823, 22.825], [-0.096, 6.822, 22.823], [8.655, 7.938, 23.107], [6.958, 2.926, 18.774], [8.718, 2.823, 20.98], [1.657, 2.692, 23.126], [8.656, 1.252, 24.648], [6.904, 6.822, 22.824], [6.907, 1.577, 22.832], [9.998, 3.382, 18.58], [5.266, 0.113, 20.503], [-0.245, 4.07, 20.444], [5.158, 1.252, 24.649], [1.656, 9.314, 24.575], [5.113, 2.897, 21.033], [3.882, 3.502, 18.371], [3.4, 9.348, 22.622], [8.823, 1.434, 18.419], [3.397, 0.468, 13.974], [0.903, 4.013, 14.559], [9.522, 2.256, 14.857], [1.92, 0.073, 14.032], [-0.267, 8.236, 18.995], [3.514, 8.473, 18.947], [1.652, 9.807, 15.284], [1.635, 4.81, 17.267], [7.281, 5.374, 15.429], [4.737, 0.686, 17.73], [-0.031, 6.238, 15.381], [9.544, 0.737, 16.319], [7.149, 7.932, 13.185], [6.709, 1.224, 16.46], [-0.045, 9.286, 16.931], [4.206, 2.334, 10.63], [5.598, 4.13, 16.266], [3.688, 8.097, 16.216], [3.339, 5.187, 10.95], [1.692, 7.864, 17.237], [6.03, 0.007, 17.186]]}, "notes_on_the_results": {"known_limit": "Where our DFT code holds a lanthanide's 4f shell in the core, it uses pslibrary's PAW files with an added f projector. That projector was set by agreement with VASP, so a repeat in VASP isn't wholly independent. "}, "run_times": ["melt and quench of 2 cells with the learned potential PET-MAD, 64 runs (166 atoms): 2,978 to 6,451 s each on 4 vCPUs (AMD EPYC, Intel Xeon).", "r²SCAN relaxation in our DFT code, 128 runs (166 atoms): 169 to 1,270 s each on 16 vCPUs (AMD EPYC, Intel Xeon).", "HSE06 single point in our DFT code, 3 runs (166 atoms): 434 to 578 s each on 16 vCPUs (AMD EPYC)."]}